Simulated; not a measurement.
{"series": "H, at the dangling bond that H163 leaves in a stack of Si₃N₄ on the polar faces of Al₀.₂₅Ga₀.₇₅N, and in stacks of the same bonding, by the channel's share of Al", "what_changes": "the channel's share of Al", "about": "These values are gathered from the members' own records, and the series may have further members that aren't given here. A pair of members is compared in the methods that have both. The methods disagree on it if two put it in opposite orders, each by more than any stated margin, and it's otherwise too close to tell if one is within that margin. Signs are counted likewise. A percentage is null where the mean size is within the margin. Agreement between methods doesn't show that they're right.", "quantities": [{"quantity": "the binding energy against the free atoms or radicals, in eV, with the Fermi level at mid-gap in the material that each member names", "methods_and_checks": [{"for": ["0%: a dangling bond on N, backed by three Ga, with GaN"], "about": "Plane-wave PAW DFT, with waves that fade out about a cutoff of 510 eV and end at 561, the one k-point (¼, ¼, ¼) and 0.01 eV of Gaussian smearing. The meta-GGA r²SCAN and the screened hybrid HSE06 each relaxed all the atoms, at a fixed lattice. The learned potential PET-MAD proposed the forms. Each defect is in its lowest held charge, and a group such as OH is whole unless a note says otherwise. A layer's band edges are calculated apart, in the same functional on a k-mesh, and lined up by the potential at its inner atoms. They are the bulk material's, and lack a thin layer's confinement, though a monolayer's are those of the lone sheet. A crystal's have r²SCAN's shift from spin–orbit coupling, which nothing else has, and a glass's lie in the tails of its bands. Against 10 measured activation energies of H₂'s reaction with dangling bonds and of the H's loss, with zero-point terms, HSE06 was 0.35 eV off on average (16% of their size). That missed our marks, but beat predicting no change between like cases. The others' mean misses were: HISS 0.36 eV (17%), r²SCAN 0.39 eV (18%). At the Si and Ge of a channel, its barriers counted from H₂ in the gas were on average 0.33 eV too low (21%), and its energies to free an H atom 0.48 eV too high (18%). Some of the measured barriers count from H₂ dissolved in the oxide, which could move that first error by 0.1 eV (6%) either way. Those are all in Si, SiGe, SiC or SiO₂, and no other material's, passivant's or step's energy was checked. r²SCAN's anharmonic X–H stretches were on average 2.6% from 12 measured ones, some of them on free surfaces. That failed our check, as it did no better between like cases than predicting no change. Against 10 measured levels of dangling bonds at Si and SiC under SiO₂, HSE06 was 0.58 eV off on average (28% of the gap). That failed our check, as it did no better between like cases than predicting no change. On Si its +1/0 levels were on average 0.31 eV too low (28%), and its 0/−1 levels 0.13 eV too high (12%). On SiC those of a C adatom over a second-layer C, which may not be the measured centre, were 2.01 eV too high (62%). On the hollow site, which was tried afterwards, its +1/0 level was 0.43 eV too low (13%), and its 0/−1 level 0.92 eV too high (28%). Against 46 measured levels of main-group defects in bulk crystals, placed in the middle of such stacks' channels, HSE06 gave a value for 43, and was 0.13 eV off on average (7% of the gap). That missed our marks, but beat predicting no change between like cases. Against 24 measured levels of transition metals placed likewise, HSE06 was 0.18 eV off on average (13% of the gap). That passed our check. Against 9 measured levels in insulators, which are less surely assigned, HSE06 gave a value for 7, and was 0.54 eV off on average (8% of the insulator's calculated gap), mostly too low. That missed our marks, but beat predicting no change between like cases. Against 36 measured valence offsets at insulators, HSE06 was 0.73 eV off on average (36% of their size), mostly too low. That missed our marks, but beat predicting no change between like cases. HSE06's isotropic hyperfine couplings were a median of 22% from 9 measured ones. That missed our marks, but beat predicting no change between like cases. For Si₃N₄ on the polar faces of GaN, the HSE06 barrier for holes from amorphous Si₃N₄ into GaN, at its (0001) face, is 0.10 eV (23%) over the median of 4 laboratories' measurements, which span 1.6 eV. For Si₃N₄ on the polar faces of GaN, the HSE06 barrier for holes from GaN into amorphous Si₃N₄, at its (000-1) face, is 0.51 eV (11% of the latter layer's calculated gap) under the median of 2 laboratories' measurements. At the nitride's K centre (a dangling bond on Si with three N behind it), HSE06 had the neutral's spin on that Si, as measured, at 6 of 6 sites, and the measured negative U at 2 of 6 sites (with no value at 1). The mean of its two levels was 1.22 eV too low (27% of the gap). This is no independent check. "}, {"for": ["25%: a dangling bond on N, backed by two Ga and one Al, with Al₀.₂₅Ga₀.₇₅N"], "about": "Plane-wave PAW DFT, with waves that fade out about a cutoff of 510 eV and end at 561, the one k-point (¼, ¼, ¼) and 0.01 eV of Gaussian smearing. The meta-GGA r²SCAN and the screened hybrid HSE06 each relaxed all the atoms, at a fixed lattice. The learned potential PET-MAD proposed the forms. Each defect is in its lowest held charge, and a group such as OH is whole unless a note says otherwise. A layer's band edges are calculated apart, in the same functional on a k-mesh, and lined up by the potential at its inner atoms. They are the bulk material's, and lack a thin layer's confinement, though a monolayer's are those of the lone sheet. A crystal's have r²SCAN's shift from spin–orbit coupling, which nothing else has, and a glass's lie in the tails of its bands. Against 10 measured activation energies of H₂'s reaction with dangling bonds and of the H's loss, with zero-point terms, HSE06 was 0.35 eV off on average (16% of their size). That missed our marks, but beat predicting no change between like cases. The others' mean misses were: HISS 0.36 eV (17%), r²SCAN 0.39 eV (18%). At the Si and Ge of a channel, its barriers counted from H₂ in the gas were on average 0.33 eV too low (21%), and its energies to free an H atom 0.48 eV too high (18%). Some of the measured barriers count from H₂ dissolved in the oxide, which could move that first error by 0.1 eV (6%) either way. Those are all in Si, SiGe, SiC or SiO₂, and no other material's, passivant's or step's energy was checked. r²SCAN's anharmonic X–H stretches were on average 2.6% from 12 measured ones, some of them on free surfaces. That failed our check, as it did no better between like cases than predicting no change. Against 10 measured levels of dangling bonds at Si and SiC under SiO₂, HSE06 was 0.58 eV off on average (28% of the gap). That failed our check, as it did no better between like cases than predicting no change. On Si its +1/0 levels were on average 0.31 eV too low (28%), and its 0/−1 levels 0.13 eV too high (12%). On SiC those of a C adatom over a second-layer C, which may not be the measured centre, were 2.01 eV too high (62%). On the hollow site, which was tried afterwards, its +1/0 level was 0.43 eV too low (13%), and its 0/−1 level 0.92 eV too high (28%). Against 46 measured levels of main-group defects in bulk crystals, placed in the middle of such stacks' channels, HSE06 gave a value for 43, and was 0.13 eV off on average (7% of the gap). That missed our marks, but beat predicting no change between like cases. Against 24 measured levels of transition metals placed likewise, HSE06 was 0.18 eV off on average (13% of the gap). That passed our check. Against 9 measured levels in insulators, which are less surely assigned, HSE06 gave a value for 7, and was 0.54 eV off on average (8% of the insulator's calculated gap), mostly too low. That missed our marks, but beat predicting no change between like cases. Against 36 measured valence offsets at insulators, HSE06 was 0.73 eV off on average (36% of their size), mostly too low. That missed our marks, but beat predicting no change between like cases. HSE06's isotropic hyperfine couplings were a median of 22% from 9 measured ones. That missed our marks, but beat predicting no change between like cases. For Si₃N₄ on the polar faces of Al₀.₂₅Ga₀.₇₅N, the HSE06 barrier for holes from Al₀.₂₅Ga₀.₇₅N into amorphous Si₃N₄, at its (0001) face, is 0.83 eV (19% of the latter layer's calculated gap) under one laboratory's measurement. For Si₃N₄ on the polar faces of Al₀.₂₅Ga₀.₇₅N, the HSE06 barrier for electrons from Al₀.₂₅Ga₀.₇₅N into amorphous Si₃N₄, at its (0001) face, is 0.70 eV (94%) over one laboratory's measurement. At the nitride's K centre (a dangling bond on Si with three N behind it), HSE06 had the neutral's spin on that Si, as measured, at 6 of 6 sites, and the measured negative U at 2 of 6 sites (with no value at 1). The mean of its two levels was 1.22 eV too low (27% of the gap). This is no independent check. "}], "members": [{"member": "0%: a dangling bond on N, backed by three Ga, with GaN", "note": "At mid-gap HSE06 has the charge −1 when bare, and 0 with the passivant.", "HSE06": 4.67, "HISS": 4.72, "r²SCAN": 4.51}, {"member": "25%: a dangling bond on N, backed by two Ga and one Al, with Al₀.₂₅Ga₀.₇₅N", "note": "At mid-gap HSE06 has the charge −1 when bare, and 0 with the passivant.", "HSE06": 4.54, "HISS": 4.59, "r²SCAN": 4.38}], "agreement": {"margin": 0.05, "all methods": {"on_each_member's_sign": {"agree": 2, "disagree": 0}, "on_each_pair's_order": {"agree": 1, "disagree": 0}}, "HISS against HSE06": {"on_each_member's_sign": {"agree": 2, "disagree": 0}, "on_each_pair's_order": {"agree": 1, "disagree": 0}, "mean_difference": 0.05, "mean_absolute_difference_as_percent_of_the_mean_size": 1.1, "mean_absolute_difference_in_changes_between_members_as_percent_of_their_mean_size": 0.0}, "r²SCAN against HSE06": {"on_each_member's_sign": {"agree": 2, "disagree": 0}, "on_each_pair's_order": {"agree": 1, "disagree": 0}, "mean_difference": -0.16, "mean_absolute_difference_as_percent_of_the_mean_size": 3.5, "mean_absolute_difference_in_changes_between_members_as_percent_of_their_mean_size": 0.0}}}, {"quantity": "the energy that passivation takes up, in eV, with atoms exchanged with their elements and the Fermi level at mid-gap in the material that each member names", "methods_and_checks": [{"for": ["0%: a dangling bond on N, backed by three Ga, with GaN"], "about": "Plane-wave PAW DFT, with waves that fade out about a cutoff of 510 eV and end at 561, the one k-point (¼, ¼, ¼) and 0.01 eV of Gaussian smearing. The meta-GGA r²SCAN and the screened hybrid HSE06 each relaxed all the atoms, at a fixed lattice. The learned potential PET-MAD proposed the forms. Each defect is in its lowest held charge, and a group such as OH is whole unless a note says otherwise. A layer's band edges are calculated apart, in the same functional on a k-mesh, and lined up by the potential at its inner atoms. They are the bulk material's, and lack a thin layer's confinement, though a monolayer's are those of the lone sheet. A crystal's have r²SCAN's shift from spin–orbit coupling, which nothing else has, and a glass's lie in the tails of its bands. Against 10 measured activation energies of H₂'s reaction with dangling bonds and of the H's loss, with zero-point terms, HSE06 was 0.35 eV off on average (16% of their size). That missed our marks, but beat predicting no change between like cases. The others' mean misses were: HISS 0.36 eV (17%), r²SCAN 0.39 eV (18%). At the Si and Ge of a channel, its barriers counted from H₂ in the gas were on average 0.33 eV too low (21%), and its energies to free an H atom 0.48 eV too high (18%). Some of the measured barriers count from H₂ dissolved in the oxide, which could move that first error by 0.1 eV (6%) either way. Those are all in Si, SiGe, SiC or SiO₂, and no other material's, passivant's or step's energy was checked. r²SCAN's anharmonic X–H stretches were on average 2.6% from 12 measured ones, some of them on free surfaces. That failed our check, as it did no better between like cases than predicting no change. Against 10 measured levels of dangling bonds at Si and SiC under SiO₂, HSE06 was 0.58 eV off on average (28% of the gap). That failed our check, as it did no better between like cases than predicting no change. On Si its +1/0 levels were on average 0.31 eV too low (28%), and its 0/−1 levels 0.13 eV too high (12%). On SiC those of a C adatom over a second-layer C, which may not be the measured centre, were 2.01 eV too high (62%). On the hollow site, which was tried afterwards, its +1/0 level was 0.43 eV too low (13%), and its 0/−1 level 0.92 eV too high (28%). Against 46 measured levels of main-group defects in bulk crystals, placed in the middle of such stacks' channels, HSE06 gave a value for 43, and was 0.13 eV off on average (7% of the gap). That missed our marks, but beat predicting no change between like cases. Against 24 measured levels of transition metals placed likewise, HSE06 was 0.18 eV off on average (13% of the gap). That passed our check. Against 9 measured levels in insulators, which are less surely assigned, HSE06 gave a value for 7, and was 0.54 eV off on average (8% of the insulator's calculated gap), mostly too low. That missed our marks, but beat predicting no change between like cases. Against 36 measured valence offsets at insulators, HSE06 was 0.73 eV off on average (36% of their size), mostly too low. That missed our marks, but beat predicting no change between like cases. HSE06's isotropic hyperfine couplings were a median of 22% from 9 measured ones. That missed our marks, but beat predicting no change between like cases. For Si₃N₄ on the polar faces of GaN, the HSE06 barrier for holes from amorphous Si₃N₄ into GaN, at its (0001) face, is 0.10 eV (23%) over the median of 4 laboratories' measurements, which span 1.6 eV. For Si₃N₄ on the polar faces of GaN, the HSE06 barrier for holes from GaN into amorphous Si₃N₄, at its (000-1) face, is 0.51 eV (11% of the latter layer's calculated gap) under the median of 2 laboratories' measurements. At the nitride's K centre (a dangling bond on Si with three N behind it), HSE06 had the neutral's spin on that Si, as measured, at 6 of 6 sites, and the measured negative U at 2 of 6 sites (with no value at 1). The mean of its two levels was 1.22 eV too low (27% of the gap). This is no independent check. "}, {"for": ["25%: a dangling bond on N, backed by two Ga and one Al, with Al₀.₂₅Ga₀.₇₅N"], "about": "Plane-wave PAW DFT, with waves that fade out about a cutoff of 510 eV and end at 561, the one k-point (¼, ¼, ¼) and 0.01 eV of Gaussian smearing. The meta-GGA r²SCAN and the screened hybrid HSE06 each relaxed all the atoms, at a fixed lattice. The learned potential PET-MAD proposed the forms. Each defect is in its lowest held charge, and a group such as OH is whole unless a note says otherwise. A layer's band edges are calculated apart, in the same functional on a k-mesh, and lined up by the potential at its inner atoms. They are the bulk material's, and lack a thin layer's confinement, though a monolayer's are those of the lone sheet. A crystal's have r²SCAN's shift from spin–orbit coupling, which nothing else has, and a glass's lie in the tails of its bands. Against 10 measured activation energies of H₂'s reaction with dangling bonds and of the H's loss, with zero-point terms, HSE06 was 0.35 eV off on average (16% of their size). That missed our marks, but beat predicting no change between like cases. The others' mean misses were: HISS 0.36 eV (17%), r²SCAN 0.39 eV (18%). At the Si and Ge of a channel, its barriers counted from H₂ in the gas were on average 0.33 eV too low (21%), and its energies to free an H atom 0.48 eV too high (18%). Some of the measured barriers count from H₂ dissolved in the oxide, which could move that first error by 0.1 eV (6%) either way. Those are all in Si, SiGe, SiC or SiO₂, and no other material's, passivant's or step's energy was checked. r²SCAN's anharmonic X–H stretches were on average 2.6% from 12 measured ones, some of them on free surfaces. That failed our check, as it did no better between like cases than predicting no change. Against 10 measured levels of dangling bonds at Si and SiC under SiO₂, HSE06 was 0.58 eV off on average (28% of the gap). That failed our check, as it did no better between like cases than predicting no change. On Si its +1/0 levels were on average 0.31 eV too low (28%), and its 0/−1 levels 0.13 eV too high (12%). On SiC those of a C adatom over a second-layer C, which may not be the measured centre, were 2.01 eV too high (62%). On the hollow site, which was tried afterwards, its +1/0 level was 0.43 eV too low (13%), and its 0/−1 level 0.92 eV too high (28%). Against 46 measured levels of main-group defects in bulk crystals, placed in the middle of such stacks' channels, HSE06 gave a value for 43, and was 0.13 eV off on average (7% of the gap). That missed our marks, but beat predicting no change between like cases. Against 24 measured levels of transition metals placed likewise, HSE06 was 0.18 eV off on average (13% of the gap). That passed our check. Against 9 measured levels in insulators, which are less surely assigned, HSE06 gave a value for 7, and was 0.54 eV off on average (8% of the insulator's calculated gap), mostly too low. That missed our marks, but beat predicting no change between like cases. Against 36 measured valence offsets at insulators, HSE06 was 0.73 eV off on average (36% of their size), mostly too low. That missed our marks, but beat predicting no change between like cases. HSE06's isotropic hyperfine couplings were a median of 22% from 9 measured ones. That missed our marks, but beat predicting no change between like cases. For Si₃N₄ on the polar faces of Al₀.₂₅Ga₀.₇₅N, the HSE06 barrier for holes from Al₀.₂₅Ga₀.₇₅N into amorphous Si₃N₄, at its (0001) face, is 0.83 eV (19% of the latter layer's calculated gap) under one laboratory's measurement. For Si₃N₄ on the polar faces of Al₀.₂₅Ga₀.₇₅N, the HSE06 barrier for electrons from Al₀.₂₅Ga₀.₇₅N into amorphous Si₃N₄, at its (0001) face, is 0.70 eV (94%) over one laboratory's measurement. At the nitride's K centre (a dangling bond on Si with three N behind it), HSE06 had the neutral's spin on that Si, as measured, at 6 of 6 sites, and the measured negative U at 2 of 6 sites (with no value at 1). The mean of its two levels was 1.22 eV too low (27% of the gap). This is no independent check. "}], "members": [{"member": "0%: a dangling bond on N, backed by three Ga, with GaN", "note": "At mid-gap HSE06 has the charge −1 when bare, and 0 with the passivant.", "HSE06": -2.4, "HISS": -2.46, "r²SCAN": -2.18}, {"member": "25%: a dangling bond on N, backed by two Ga and one Al, with Al₀.₂₅Ga₀.₇₅N", "note": "At mid-gap HSE06 has the charge −1 when bare, and 0 with the passivant.", "HSE06": -2.27, "HISS": -2.33, "r²SCAN": -2.04}], "agreement": {"margin": 0.05, "all methods": {"on_each_member's_sign": {"agree": 2, "disagree": 0}, "on_each_pair's_order": {"agree": 1, "disagree": 0}}, "HISS against HSE06": {"on_each_member's_sign": {"agree": 2, "disagree": 0}, "on_each_pair's_order": {"agree": 1, "disagree": 0}, "mean_difference": -0.06, "mean_absolute_difference_as_percent_of_the_mean_size": 2.6, "mean_absolute_difference_in_changes_between_members_as_percent_of_their_mean_size": 0.0}, "r²SCAN against HSE06": {"on_each_member's_sign": {"agree": 2, "disagree": 0}, "on_each_pair's_order": {"agree": 1, "disagree": 0}, "mean_difference": 0.225, "mean_absolute_difference_as_percent_of_the_mean_size": 9.6, "mean_absolute_difference_in_changes_between_members_as_percent_of_their_mean_size": 7.7}}}]}